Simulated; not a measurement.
{"formula": "Sr3Ir4Si4", "space_group": "Immm", "property": "Mössbauer parameters", "of": {"nucleus": "193Ir"}, "method": {"name": "r²SCAN", "program": "dft", "known_error": "These runs use's own PAW data, which differ from the ground state's."}, "notes": ["Spin–orbit coupling is left out, which can move the gradients at and beside Ir. In our tests it moved some heavy elements' by next to nothing, and Bi's in Bi₂Se₃ by over half.", "Where the asymmetry is near 1, the signs and Vzz's axis say little."], "values": {"sites": {"Ir1": {"isomer_shift_mm_per_s": 0.05, "quadrupole_splitting_mm_per_s": 2.6, "Vzz_1e21_V_per_m2": 16.9, "asymmetry": 0.06, "Vzz_axis": "along c"}, "Ir2": {"isomer_shift_mm_per_s": 1.36, "quadrupole_splitting_mm_per_s": -5.33, "Vzz_1e21_V_per_m2": -30.9, "asymmetry": 0.87, "Vzz_axis": "along c (towards a neighbouring Si)"}}, "mean_isomer_shift_mm_per_s": 0.7}, "structure": {"cell": {"a": 4.02, "b": 4.41, "c": 24.606}, "sites": [["Sr", "2a", 0, 0, 0], ["Sr", "4j", 0.5, 0, 0.1441], ["Ir", "4i", 0, 0, 0.2492], ["Ir", "4j", 0.5, 0, 0.3992], ["Si", "4i", 0, 0, 0.4506], ["Si", "4j", 0.5, 0, 0.2999]], "relaxed_in": "r²SCAN", "starting_structure": "a calculated one from the Alexandria database"}, "ground_state": {"method": "r²SCAN", "program": "dft", "energy_above_hull_meV_per_atom": 82, "magnetic_order": "none"}, "notes_on_the_results": {"notes": ["The parameters are for atoms at rest. Velocities are for the γ ray of 73 keV. The splitting has the sign of eQVzz, for the ground level's tabulated quadrupole moment Q of +751 mb (Stone, IAEA, INDC(NDS)-0833, 2021). A site's number counts its element's sites in the structure's order.", "By Löwdin's projections in the DFT code, Ir1's d orbitals hold 8.13 electrons, and dxy + dx²−y² − (dxz + dyz)/2 − dz² is −0.28, with z along the axis of Vzz; Ir2's d orbitals hold 8.22 electrons, and dxy + dx²−y² − (dxz + dyz)/2 − dz² is +0.17, with z along the axis of Vzz. These counts move charge from anions to cations, so they compare only between sites with like neighbours, and to about 0.03 electron. A positive imbalance makes Vzz more positive, but uneven p orbitals, which aren't counted, often outweigh it.", "The isomer shift is against Ir metal, from the density at the nucleus by a straight line that is fitted to the measured shifts of 7 sites. So few sites make the known error itself unsure, and five of them are complex ions, which we calculated in salts of our own choice.", "The remaining notes are on the crystal's structure and ground state.", "Another structure of this formula, one built by analogy with a form of Ca₃Ir₄Si₄, in space group I-43m, lies 69 meV per atom below the crystal."]}, "run_times": {"this_property": ["r²SCAN single point with electric field gradients (11 atoms, 880 k-points): 5.5 min on 4 vCPUs (Intel Xeon).", "r²SCAN single point with electric field gradients on a coarser k-mesh as a check (11 atoms, 392 k-points): 35 s on 4 vCPUs (Intel Xeon).", "r²SCAN single point (11 atoms, 392 k-points): 42 s on 4 vCPUs (Intel Xeon).", "Together these used 27 vCPU-minutes."]}}